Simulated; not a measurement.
{"formula": "Sr2ZnS3", "space_group": "Pnma", "property": "point defect", "of": {"defect": "interstitial H"}, "method": {"name": "r²SCAN supercell at one k-point, searched from several starting structures in PBEsol, corrected for its size, and set against HSE06's band edges", "program": "VASP 6.6.1, with our DFT code for the band edges and the permittivity, and pydefect 0.10.1 for the correction", "known_error": "Hydrogen's levels were 0.07 eV from measured ones on average in eight semiconductors, though in wide gaps it came out deep where a shallow state is also seen; formation energies were 0.5 eV off for Schottky and Frenkel pairs, nearly all in halides, and a like calculation of neutral oxygen vacancies was 0.8 eV off."}, "notes": ["Charges from +1 to −1 were calculated, in a supercell of 96 atoms whose images lie 11.8 Å apart. There, at one mean-value k-point, away from Γ, VASP relaxed eleven defect structures with PBEsol, and then, with r²SCAN, the best at each charge that the defect held. A relaxation stops, often at its first step in the second functional, once it is predicted to gain under 4 meV more in the first or 8 meV in the second, and that gain is counted. One that runs out of steps may have up to 50 meV left. The size correction (after Kumagai and Oba) uses a static permittivity of 11.5 to 12.2 by axis.", "Only its likeliest places were calculated, so a lower one may have been missed. Only the nearest neighbours are listed, so longer bonds may be left out. HSE06 often makes so wide a gap too narrow, by a few tenths of an eV or, in the widest, by over 2 eV, so levels may lie further from one edge or both than is given, and one just inside the true gap may be missed. The edges' error also passes into the formation energies of charged states, and of those with a shallow or localised carrier.", "The remaining notes are on the crystal's structure and ground state.", "The gap in r²SCAN is typically 20 to 30% too narrow, by our tests."], "caution": "Some of these results are doubtful; see the notes after them.", "values": {"host_band_gap_eV": 3.38, "stable_charges": [1, -1], "transition_levels": [{"charges": "+1/-1", "above_valence_band_eV": 1.88, "below_conduction_band_eV": 1.49}], "formation_energy_with_fermi_level_at_valence_band_top_eV": {"+1": -0.04, "-1": 3.73}, "formation_energy_with_fermi_level_in_mid_gap_eV": 1.65, "growth_for_these_energies": {"favours_the_defect": "most", "chemical_potentials_from_elements_at_0_K_eV": {"H": -0.71}, "in_equilibrium_with": ["H₂ gas at 1000 K and 1 bar"]}}, "structure": {"cell": {"a": 8.481, "b": 4.072, "c": 16.438}, "sites": [["Sr", "4c", 0.0804, 0.25, 0.2149], ["Sr", "4c", 0.2424, 0.25, 0.9579], ["Zn", "4c", 0.128, 0.25, 0.6338], ["S", "4c", 0.0061, 0.25, 0.4006], ["S", "4c", 0.1812, 0.25, 0.7737], ["S", "4c", 0.3737, 0.25, 0.5719]], "relaxed_in": "r²SCAN", "starting_structure": "a calculated one from the Materials Project"}, "ground_state": {"method": "r²SCAN", "program": "our DFT code", "energy_above_hull_meV_per_atom": 36, "magnetic_order": "none"}, "notes_on_the_results": {"notes": ["Aligned by the mean electrostatic potential, HSE06's valence-band top lies 0.43 eV below r²SCAN's, and its conduction-band bottom 0.16 eV above r²SCAN's, whose gap is 2.79 eV with the supercell's settings. Unless it is said below, a deep level stays put while those edges move, so its depth changes by that edge's shift.", "The level (+1/−1) takes more than one electron at once (negative U), and there the charge 0 lies 0.53 eV higher with its electron self-trapped (and its self-interaction taken out).", "At a charge of +1, it has 1 S at 1.36 Å. At a charge of −1, it has 3 Sr at 2.28 to 2.34 Å.", "These further numbers aren't settled. The distortion that traps the electron costs 1.70 eV, so that its light would peak at 0.71 eV.", "With the Fermi level at the valence-band top, the formation energy is 2.37 eV at a charge of 0. By these runs that charge is never stable.", "H₂ is taken as no richer than at 1000 K and 1 bar, and all else is at 0 K. Steam and hydrogen's other gaseous compounds are counted only as solids at 0 K, so in a crystal that hydrogen reduces easily the true formation energy is higher. With the Fermi level less than 0.04 eV above the valence-band top its energy is below zero, so it would form until it had pushed the Fermi level back."]}, "run_times": {"this_property": ["Our DFT code, r²SCAN single point (24 atoms, 16 k-points): 11 s on 4 vCPUs (AMD EPYC 9R45).", "Our DFT code, HSE06 single point (24 atoms, 24 k-points): 1.8 min on 32 vCPUs (AMD EPYC).", "Our DFT code, r²SCAN single point with band energies (24 atoms, 32 k-points, bands at 4 k-points): 33 s on 4 vCPUs (AMD EPYC).", "Our DFT code, r²SCAN DFPT Γ-point phonons, permittivity and Born charges with their ground state (24 atoms, 30 k-points, further k-points of its own for the field's response): 2.3 min on 16 vCPUs (AMD EPYC).", "pydefect, finite-size charge corrections, 17 runs: 2 to 4 s each on 4 vCPUs (Intel Xeon), summing to 44 s.", "Its runs, timed or not, include those on the perfect crystal, and any on an element, but not those behind its hull of competing phases."]}}